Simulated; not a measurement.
{"fragment": "Hf(CH2)(CH3)Cp2", "formula": "HfC12H15", "abbreviations": {"Cp": "cyclopentadienyl, C5H5"}, "face": "HfN(100)", "about": "Part of a network of reactions for the thermal atomic layer deposition of HfN on itself. The slab was cut from the crystal at rev-vdW-DF2's lattice (a = 4.529 Å), and is 6.9 Å thick, with its lowest 50% of atoms held and Hf and N outermost. In rev-vdW-DF2 it had the lowest surface energy of 6 endings with the film's own formula, of 6 low-index faces that aren't polar, each in its smallest cell. In rev-vdW-DF2's tests of this slab with Cl, CO and an adatom, a finer k-mesh than the energies' moved an energy of adsorption by up to 0.02 eV (1.1%), a wider cell (where the site was the same) by 0.01 eV (0.6%), and more held layers by 0.07 eV (3.0%), where the percentages are of those energies' mean size. Its low work function can bring the program's warning of density in the vacuum, but 7.5 Å more vacuum moved the energies of NH₃, NH₂ and Br by at most 0.001 eV (0.1% of their binding). Vibrations are taken on a rigid slab, so by the reduced mass the stretch of a bond to one of its N, other than H's, can be a quarter or more too low.", "method": "Plane-wave PAW DFT. rev-vdW-DF2 made the structures and vibrations, from starts that learned potentials proposed, and r²SCAN+rVV10, optB88-vdW and RPBE are single points on those structures. optB88-vdW is close kin to rev-vdW-DF2, so their agreement shows little, and RPBE has no dispersion, so it binds large fragments too weakly. A star marks what is adsorbed. Each fragment is alone in its cell on a clean face, where a film that grows is crowded and rough. Energies are electronic, with no zero-point energy unless they say so. The slab is Hf60N60, with its lowest 60 atoms held, in a cell of 1.54 nm² by 27.5 Å, with a dipole correction. Its k-mesh is 2×2 shifted for structures and 3×3 shifted for energies, which are extrapolated from a Gaussian smearing of 0.2 eV. Each energy had a search for lower electronic states. rev-vdW-DF2's also tested for a magnet, and the other methods have spin only where it found one. Free molecules and solids were relaxed in rev-vdW-DF2 too, in cells and meshes of their own, and each method has one cutoff for them and the slab. Atoms count as bonded within 1.22 times the sum of their covalent radii plus 0.1 Å, and hollows of different stacking aren't told apart. Wavenumbers are with the slab held still, so by the reduced mass the stretch of a bond to one of its atoms is too low, by up to about half where that atom is much the lighter.", "search": "The learned potential PET-MAD relaxed 112 starts, which were made by docking it at random sites. It then tried 96 changes to the lowest. Another learned potential relaxed 144 more starts. DFT relaxed 4 of the proposed structures.", "known_errors": ["Against 9 binding energies of H, O and small molecules on Ru, Rh and Ir, derived from measurements, the mean absolute error was 0.33 eV (29% of the mean size) in rev-vdW-DF2, 0.49 (43%) in r²SCAN+rVV10, 0.33 (29%) in optB88-vdW and 0.29 (25%) in RPBE. In rev-vdW-DF2, all of them were too strong. RPBE's error is mostly that of NH₃ and two alkanes, which it binds too weakly or not at all. In rev-vdW-DF2, 7 differences between them of over 0.2 eV (0.61 on average) were 25% off, and 100% had the right sign. So rev-vdW-DF2 missed our pass mark (0.2 eV and 25%, with differences under 50% off and 85% right in sign). Trends between faces are barely tested. No measured case had a halogen, a precursor or a large ligand, or was on Mo or a compound.", "In all 26 whole reactions that were checked against tabulated enthalpies (of metal halides, carbonyls and RuO₄), all four methods put the way from the gaseous precursor to the film too far uphill, by a mean 1.6 to 1.9 eV a molecule (47% to 57% of the mean size). Their spread doesn't show this error, and how it's shared among the steps is unknown.", "A random 75 early fragments were searched again, about three times as hard and from another seed. In rev-vdW-DF2 that found a state over 0.1 eV lower (3% of a mean formation energy) in 6 of them, by at most 0.8 eV. The larger ones among them had had about 50 to 65 starts on PET-MAD, where later ones have 112."], "first_starts_that_became_something_else_on_PET-MAD": {"Hf(C2H5)Cp2*": 11, "Hf(cyclo[CH(CH2)CHCHCHCH])(CH3)(Cp)*": 11, "Hf(CH2)Cp2* + CH3*": 5, "Hf(CH3)Cp2* + CH2*": 2, "others": 3}, "formation_energy_eV": {"reaction": "Hf(solid) + 12 CH4(g) → Hf(CH2)(CH3)Cp2* + 16.5 H2(g)", "r²SCAN+rVV10": 10.73, "optB88-vdW": 9.43, "RPBE": 12.85, "signs": "agree"}, "in_rev-vdW-DF2": {"bonded": "C to 1 Hf (×2); H to 1 Hf (×2)", "bonds_to_the_slab_Å": {"C2–Hf(s)": [2.35], "C5–Hf(s)": [2.72], "H6–Hf(s)": [2.33], "H7–Hf(s)": [2.34]}, "own_bonds_Å": {"Hf1–C2": 2.17, "Hf1–C5": 2.29, "Hf1–C9": 2.51, "Hf1–C11": 2.55, "C9–C11": 1.42, "Hf1–C13": 2.54, "C11–C13": 1.42, "Hf1–C15": 2.53, "C13–C15": 1.42, "Hf1–C17": 2.5, "C9–C17": 1.43, "C15–C17": 1.42, "Hf1–C19": 2.53, "Hf1–C21": 2.5, "C19–C21": 1.42, "Hf1–C23": 2.51, "C21–C23": 1.43, "Hf1–C25": 2.55, "C23–C25": 1.42, "Hf1–C27": 2.54, "C19–C27": 1.42, "C25–C27": 1.42}, "bader_charge_e": -0.7, "bader_charges_e": {"Hf1": 2.04, "C2": -0.95, "C5": -0.48, "C9": -0.16, "C11": -0.13, "C13": -0.15, "C15": -0.13, "C17": -0.16, "C19": -0.13, "C21": -0.16, "C23": -0.16, "C25": -0.13, "C27": -0.15}, "work_function_eV": {"clean": 2.87, "with_it": 2.74}, "d_band_centre_of_the_bonded_atoms_when_clean_eV": 1.44, "largest_move_of_a_slab_atom_Å": 0.27, "wavenumbers_cm-1": "29 31 40 44 53 59 60 106 135 191 199 221 236 245 272 276 278 287 300 330 436 457 562 577 596 602 605 607 663 702 750 755 772 783 788 796 824 832 834 835 836 866 874 876 883 985 1002 1005 1006 1008 1049 1050 1052 1057 1126 1127 1246 1248 1295 1360 1362 1364 1366 1372 1426 1427 1430 1431 1434 2833 2899 2938 2958 2994 3086 3091 3126 3130 3137 3141 3145 3148 3157 3160", "poses_and_their_eV_above_it_on_the_structures_mesh": [["C to 1 Hf (×2); H to 1 Hf (×2)", 0.0], ["C to 1 Hf (×2); H to 1 Hf", 0.0]], "structure_Å": "Hf1 0.00 0.00 3.99; C2 0.35 -1.50 2.46; H3 -0.35 -2.35 2.46; H4 1.38 -1.92 2.44; C5 -0.48 1.79 2.63; H6 0.45 1.89 2.04; H7 -1.35 1.43 2.05; H8 -0.73 2.76 3.07; C9 -1.80 0.40 5.70; H10 -1.66 1.21 6.42; C11 -2.45 0.51 4.45; H12 -2.89 1.41 4.03; C13 -2.42 -0.76 3.82; H14 -2.82 -1.00 2.84; C15 -1.76 -1.67 4.70; H16 -1.58 -2.72 4.51; C17 -1.37 -0.95 5.85; H18 -0.86 -1.36 6.72; C19 2.38 -0.60 4.61; H20 2.73 -1.61 4.40; C21 1.73 -0.18 5.79; H22 1.52 -0.80 6.66; C23 1.43 1.21 5.66; H24 0.94 1.83 6.41; C25 1.91 1.64 4.40; H26 1.83 2.65 4.00; C27 2.48 0.52 3.74; H28 2.91 0.52 2.74; Hf(s) 0.27 -1.17 0.14; Hf(s) -0.52 1.95 -0.08"}, "run_times": ["a search for a fragment's poses with the learned potential PET-MAD (148 atoms): 1,058 s on 16 vCPUs (Intel Xeon).", "relaxations with a learned potential, and not DFT (148 atoms): 48 s on one shared H100.", "rev-vdW-DF2 relaxation of a slab, 5 runs (120 to 148 atoms): 125 to 3,854 s each on 16 vCPUs (AMD EPYC, Intel Xeon).", "a run of the DFT code that needed more memory, 2 runs (120 to 148 atoms): 345 to 447 s each on 16 vCPUs (AMD EPYC, Intel Xeon).", "rev-vdW-DF2 single point on a slab, with a search for lower electronic states, 2 runs (120 to 148 atoms): 742 to 1,102 s each on 32 vCPUs (AMD EPYC, Intel Xeon).", "r²SCAN+rVV10 single point on a slab, with a search for lower electronic states, 2 runs (120 to 148 atoms): 623 to 994 s each on 16 vCPUs (AMD EPYC, Intel Xeon).", "optB88-vdW single point on a slab, with a search for lower electronic states, 2 runs (120 to 148 atoms): 186 to 323 s each on 16 vCPUs (AMD EPYC, Intel Xeon).", "RPBE single point on a slab, with a search for lower electronic states, 2 runs (120 to 148 atoms): 182 to 226 s each on 16 vCPUs (AMD EPYC, Intel Xeon).", "rev-vdW-DF2 single point on a slab, with a search for lower electronic states (120 atoms): 122 s on 16 vCPUs (AMD EPYC).", "rev-vdW-DF2 force constants of an adsorbate by finite differences in the DFT code, 5 runs (148 atoms): 2,294 to 4,663 s each on 16 vCPUs (AMD EPYC, Intel Xeon)."]}